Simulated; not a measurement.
{"formula": "SrMg4Rh2", "space_group": "P4_2/mnm", "property": "Bader charges", "method": {"name": "r²SCAN, with Bader's analysis of the density", "program": "our DFT code", "known_error": "In our tests on over 100 crystals, our DFT code's and VASP's mean charges of an element differed by 0.01 e in the median, and by about 0.3 e at most, in perchlorates, where our DFT code's match a calculation with all the electrons."}, "notes": ["A Bader charge is not an oxidation state: in a salt it's usually smaller, and in an alloy it also counts how the atoms share the space.", "Our own script averages the atoms' charges, and gives any maximum of the density on a bond between two like atoms of a non-metal or metalloid to those atoms.", "Electrons between the atoms, as in an electride, count as an atom's unless the density has a maximum there."], "values": {"mean_charges_e": {"Sr": 1.33, "Mg": 1.35, "Rh": -3.36}, "mean_basin_volumes_Å3": {"Sr": 19.8, "Mg": 8.3, "Rh": 46.7}}, "structure": {"cell": {"a": 8.254, "c": 4.296}, "sites": [["Sr", "2a", 0, 0, 0], ["Mg", "8i", 0.1667, 0.5873, 0], ["Rh", "4f", 0.2731, 0.2731, 0]], "relaxed_in": "r²SCAN", "starting_structure": "a calculated one from the Alexandria database"}, "ground_state": {"method": "r²SCAN", "program": "our DFT code", "energy_above_hull_meV_per_atom": 56, "magnetic_order": "none"}, "run_times": {"this_property": ["Our DFT code, r²SCAN single point with Bader charges (14 atoms, 300 k-points): 35 s on 4 vCPUs (AMD EPYC)."]}}